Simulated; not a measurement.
{"formula": "Sc5Co2Te", "space_group": "I4/mcm", "property": "Bader charges", "method": {"name": "r²SCAN, with Bader's analysis of the density", "program": "our DFT code", "known_error": "In our tests on over 100 crystals, our DFT code's and VASP's mean charges of an element differed by 0.01 e in the median, and by about 0.3 e at most, in perchlorates, where our DFT code's match a calculation with all the electrons."}, "notes": ["A Bader charge is not an oxidation state: in a salt it's usually smaller, and in an alloy it also counts how the atoms share the space.", "Our own script averages the atoms' charges, and gives any maximum of the density on a bond between two like atoms of a non-metal or metalloid to those atoms.", "Electrons between the atoms, as in an electride, count as an atom's unless the density has a maximum there.", "The values leave out spin–orbit coupling.", "The remaining notes are on the crystal's structure and ground state.", "r²SCAN can give a metal moments that are too large, or that the real one lacks, and can choose the wrong order."], "caution": "The crystal's structure or ground state is in some doubt; see the notes after the results.", "values": {"mean_charges_e": {"Sc": 1.28, "Co": -2.29, "Te": -1.82}, "mean_basin_volumes_Å3": {"Sc": 13.7, "Co": 26.2, "Te": 38.4}}, "structure": {"cell": {"a": 6.878, "c": 13.478}, "sites": [["Sc", "4c", 0, 0, 0], ["Sc", "16l", 0.157, 0.657, 0.1318], ["Co", "8h", 0.3614, 0.8614, 0], ["Te", "4a", 0, 0, 0.25]], "relaxed_in": "r²SCAN", "starting_structure": "a calculated one from the Alexandria database"}, "ground_state": {"method": "r²SCAN", "program": "our DFT code", "energy_above_hull_meV_per_atom": 52, "magnetic_order": "ferromagnetic", "kind_of_order_is_decided_in_this_method": false}, "notes_on_the_results": {"notes": ["The remaining notes are on the crystal's structure and ground state.", "The magnetic order is undecided, since the lowest states are too close to rank with confidence."]}, "run_times": {"this_property": ["Our DFT code, r²SCAN single point with Bader charges (16 atoms, 288 k-points, spin-polarised): 40 s on 16 vCPUs (AMD EPYC)."]}}